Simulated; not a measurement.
{"formula": "Ba2TmNbO6", "space_group": "Fm-3m", "property": "point defect", "of": {"defect": "F on O's site"}, "method": {"name": "r²SCAN supercell at one k-point, searched from several starting structures in PBEsol, relaxed in VASP, given its energies by single points in our DFT code, corrected for its size, and set against HSE06's band edges", "program": "VASP 6.6.1 for the supercells' structures, with our DFT code for their energies, our DFT code for the band edges and the permittivity, and pydefect 0.10.1 for the correction", "known_error": "Twenty donors' levels were 0.15 eV from measured ones on average, but the seven deeper than 0.1 eV were 0.4 off and the worst 1.4; formation energies were 0.5 eV off for Schottky and Frenkel pairs, nearly all in halides, and a like calculation of neutral oxygen vacancies was 0.8 eV off. All those tests but the oxygen vacancies' had VASP's energies for the supercells, and not our DFT code's. The cells weren't relaxed again in our DFT code, which would usually change the energies only slightly. A capture's relaxation and emission peak are more sensitive to that."}, "notes": ["Charges from +1 to −1 were calculated, in a supercell of 60 atoms whose images lie 10.3 Å apart. There, at one mean-value k-point, away from Γ, VASP relaxed nine defect structures with PBEsol, and then, with r²SCAN, the best at each charge that the defect held. A relaxation stops, often at its first step in the second functional, once it is predicted to gain under 4 meV more in the first or 8 meV in the second, and that gain is counted. One that runs out of steps may have up to 50 meV left. The size correction (after Kumagai and Oba) uses a static permittivity of 45.", "Aligned by the mean electrostatic potential, HSE06's valence-band top lies 0.72 eV below r²SCAN's, and its conduction-band bottom 0.32 eV above r²SCAN's, whose gap is 3.46 eV with the supercell's settings. The 4f electrons of Tm are held in the core, so any band edge, level or trapping that they would bring is left out. Unless it is said below, a deep level stays put while those edges move, so its depth changes by that edge's shift.", "Only the nearest neighbours are listed, so longer bonds may be left out. In such a compound of Nb, HSE06's gap may be too wide as well as too narrow, and the levels' depths err with it. The edges' error also passes into the formation energies of charged states, and of those with a shallow or localised carrier.", "The remaining notes are on the crystal's structure and ground state.", "Tm is calculated as trivalent, with its 4f electrons held in the core, so their moment and levels are left out. Its PAW file is pslibrary's, regenerated with an added f projector that was set by agreement with VASP.", "Tm's empty 4f level may really lie below the conduction band, and narrow the gap.", "The gap in r²SCAN is usually too narrow, unless a real 4f level lies inside it."], "caution": "Some of these results are doubtful; see the notes after them.", "structure": {"cell": {"a": 8.396}, "sites": [["Ba", "8c", 0.25, 0.25, 0.25], ["Tm", "4a", 0, 0, 0], ["Nb", "4b", 0.5, 0.5, 0.5], ["O", "24e", 0.2622, 0, 0]], "relaxed_in": "r²SCAN", "starting_structure": "a calculated one from the Materials Project"}, "values": {"host_band_gap_eV": 4.5, "stable_charges": [1, 0], "further_charges_may_be_stable": true, "transition_levels": [{"charges": "+1/0", "above_valence_band_eV": 4.04, "below_conduction_band_eV": 0.46, "kind": "electron localised at the defect"}], "formation_energy_with_fermi_level_at_valence_band_top_eV": {"+1": -3.23, "0": 0.81}, "formation_energy_with_fermi_level_in_mid_gap_eV": -0.98, "growth_for_these_energies": {"favours_the_defect": "most", "chemical_potentials_from_elements_at_0_K_eV": {"F": -5.34, "O": -4.6}, "in_equilibrium_with": ["elemental Nb", "solid Tm₂O₃ from the Materials Project", "solid BaF₂ from the Materials Project", "solid Ba₂Nb₅O₉ from the Materials Project"]}, "unpaired_electrons": {"+1": 0, "0": 1}, "capture_of_a_carrier": {"charge_before": 0, "captures": "hole", "zero_phonon_line_eV": 4.04, "relaxation_energy_eV": 0.92, "mean_phonon_energy_meV": 80, "huang_rhys_factor": null, "classical_barrier_to_nonradiative_capture_eV": 2.65, "emission_peak_if_radiative_eV": 3.12, "emission_width_at_300_K_eV": 0.67}}, "ground_state": {"method": "r²SCAN", "program": "our DFT code", "energy_above_hull_meV_per_atom": 0, "magnetic_order_without_4f_moments": "none"}, "notes_on_the_results": {"notes": ["The formation energies and levels are from single points in our DFT code with r²SCAN, at the same k-point, on the structures that VASP relaxed: the perfect cell's and the defect's at a charge of +1, and also as the trapped electron distorts it. The elements' energies are our DFT code's too, as the chemical potentials are. The structures, the spins, the orbitals that decide which states count and the relaxation that follows a capture are VASP's. So are r²SCAN's own gap and band edges above, and the energy by which the perfect crystal traps a carrier, which therefore compares only roughly with the energies here. Our DFT code holds the 4f electrons of Tm in the core too, with an f projector that was set by agreement with VASP.", "At the level (+1/0) the electron is localised on a single Nb (one with 1 F and 5 O neighbours). Its energy is taken from the orbital that it fills, in the distorted cell with that orbital empty, since r²SCAN would spread it out, and moves with the conduction-band bottom from r²SCAN to HSE06. It isn't known whether the defect can turn negative, since no starting structure put a second electron into the first one's distortion.", "At a charge of +1, it has 1 Tm at 2.21 Å, 1 Nb at 2.25 Å and 1 Ba at 2.83 Å, where O had 1 Nb at 2.00 Å, 1 Tm at 2.20 Å and 1 Ba at 2.97 Å. At a charge of 0 the defect has the localised electron. 74% of its orbital is on one Nb. The Nb's 5 bonds to O, of 1.88 to 1.99 Å, lengthen by between 0.01 and 0.10 Å, and its bond to F, of 2.25 Å, shortens by 0.03 Å.", "At a charge of 0 the defect can capture a hole from the valence-band top, which frees 4.04 eV. The atoms then move, by 4.8 amu^½ Å in mass-weighted distance, and give 0.92 eV to phonons, so the emission peaks at 3.12 eV. Of that relaxation, 0.37 eV is the correction for the cell's size, mostly for the ions' polarisation beyond it. The motion and its forces are only those within the cell. By the forces that set off that motion, the phonons' mean energy is 80 meV, and so the Huang–Rhys factor is 11. That makes the band 0.64 eV wide at half its height in the cold, and 0.67 eV at 300 K. The two states' parabolas cross 2.6 eV up, which is the classical barrier to capture without light. Any error in HSE06's gap passes into these energies. Stiff modes rule the phonons' mean energy, and far softer ones the atoms' motion, so that Huang–Rhys factor can't be trusted. The hole is taken from its band's edge, though by this method it first traps itself in this crystal, by 0.44 eV, which would lower the zero-phonon line by as much. In our tests in GaN, this method's emission peaks were 0.15 to 0.9 eV too low.", "At a charge of −1 the extra electrons spread widely from each of the search's usual starting structures that settled in PBEsol, whose conduction band lies too low. So three distorted starting structures were relaxed again at a k-point where that band lies 0.10 eV higher. None gave a settled structure with those electrons localised in the gap. A DX centre isn't ruled out.", "By this method an electron also traps itself in the perfect crystal, by 0.18 eV, so no more than the rest of its depth binds it to the defect.", "F₂ and O₂ are taken as no richer than at 1000 K and 1 bar, and all else is at 0 K. With the Fermi level less than 3.23 eV above the valence-band top its energy is below zero, so it would form until it had pushed the Fermi level back.", "Another form of this crystal is 1 meV per atom lower, so this one may be unstable to a distortion that this supercell can't hold."]}, "run_times": {"this_property": ["Our DFT code, r²SCAN single point (10 atoms, 4×4×4 k-mesh): 6 s on 4 vCPUs (AMD EPYC).", "Our DFT code, HSE06 single point (10 atoms, 4×4×4 k-mesh): 11 s on 16 vCPUs (AMD EPYC).", "Our DFT code, r²SCAN single point with band energies (10 atoms, 5×5×5 k-mesh, bands at 4 k-points): 5 s on 4 vCPUs (AMD EPYC).", "Our DFT code, r²SCAN DFPT Γ-point phonons, permittivity and Born charges with their ground state (10 atoms, 4×4×4 k-mesh, 4×4×4 k-mesh for the field's response in a reduced basis, 8×8×8 k-mesh for the sum of the electric susceptibility): 3.4 min on 4 vCPUs (AMD EPYC).", "pydefect, finite-size charge corrections, 14 runs: 2 to 4 s each on 4 vCPUs (AMD EPYC), summing to 40 s.", "Our DFT code, r²SCAN single point, 3 runs (60 atoms, 1 k-point): from 14 s to 19 s (charged cell) on 16 vCPUs (Intel Xeon), summing to 51 s.", "Our DFT code, r²SCAN single point with band energies (10 atoms, 5×5×5 k-mesh, bands at 16 k-points): 9 s on 16 vCPUs (Intel Xeon).", "Its runs, timed or not, include those on the perfect crystal, and any on an element, but not those behind its hull of competing phases."]}}